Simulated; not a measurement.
{"step": "C2H4* → CH2CH* + H*", "face": "CoSi₂(110)", "about": "Part of a network of reactions for the thermal atomic layer deposition of CoSi2 on itself. The slab was cut from the crystal at rev-vdW-DF2's lattice (a = 5.349 Å), and is 7.6 Å thick, with its lowest 60% of atoms held and Co and Si outermost. In rev-vdW-DF2 its surface energy is 16% above that of the lowest face that was tried, (111), at chemical potentials midway between those of the film's equilibria with its two neighbouring solids. In rev-vdW-DF2's tests of this slab with Cl, CO and an adatom, a finer k-mesh than the energies' moved an energy of adsorption by up to 0.03 eV (1.8%), a wider cell (where the site was the same) by 0.02 eV (1.3%), and more held layers by 0.03 eV (1.8%), where the percentages are of those energies' mean size.", "method": "Plane-wave PAW DFT in our DFT code. rev-vdW-DF2 made the structures and vibrations, from starts that learned potentials proposed, and r²SCAN+rVV10, optB88-vdW and RPBE are single points on those structures. optB88-vdW is close kin to rev-vdW-DF2, so their agreement shows little, and RPBE has no dispersion, so it binds large fragments too weakly. A star marks what is adsorbed. Each fragment is alone in its cell on a clean face, where a film that grows is crowded and rough. Energies are electronic, with no zero-point energy unless they say so. The slab is Co30Si60, with its lowest 54 atoms held, in a cell of 1.21 nm² by 22.5 Å, with a dipole correction. Its k-mesh is 2×2 shifted for structures and 3×3 shifted for energies, which are extrapolated from a Gaussian smearing of 0.2 eV. Each energy had a search for lower electronic states. rev-vdW-DF2's also tested for a magnet, and the other methods have spin only where it found one. Wavenumbers are with the slab held still, so by the reduced mass the stretch of a bond to one of its atoms is too low, by up to about half where that atom is much the lighter. Reactants and products are each at their lowest found, and apart, from runs that aren't among those timed here. Free molecules and solids were relaxed in rev-vdW-DF2 too, in cells and meshes of their own, and each method has one cutoff for them and the slab. Atoms count as bonded within 1.22 times the sum of their covalent radii plus 0.1 Å, and hollows of different stacking aren't told apart.", "search": "The learned potential PET-MAD began 18 scans and 40 guesses with the bonds half made, and refined the lowest, which it also tried at 24 other places. Another learned potential climbed from 32 copies of the lowest tops. DFT tried 3 of the lowest paths, and a lower one may exist. Moves between sites and conformers are taken to be faster than the step. One calculator jumped between all these structures, which is the likely cause of any warning on its trajectory's energy.", "known_errors": ["Against 15 barriers of small molecules on Ru, Rh, Ir and NiAl, derived from measurements (three are those of functionals that match molecular beams, one of them RPBE), the mean absolute error was 0.41 eV (46% of the mean size) in rev-vdW-DF2, 0.50 (55%) in r²SCAN+rVV10, 0.35 (39%) in optB88-vdW and 0.16 (18%) in RPBE. On average rev-vdW-DF2 put the 7 from the gas 0.56 eV (77%) too low, the 5 splittings on the surface 0.29 eV (31%) too low and the 3 recombinations 0.28 eV (22%) too high. In rev-vdW-DF2, 29 differences between them of over 0.2 eV (0.87 on average) were 58% off, and 86% had the right sign. So rev-vdW-DF2 missed our pass mark (0.2 eV and 25%, with differences under 50% off and 85% right in sign). RPBE met it. Trends between faces are barely tested. No measured case had a halogen, a precursor or a large ligand, or was on Mo or a silicide.", "A random 162 steps were searched again on PET-MAD alone, about three times as hard and from another seed. In rev-vdW-DF2 its top was over 0.1 eV lower (about 14% of a typical barrier) in 24, and that much higher in 11. Only 10 of the lower ones were converged saddles that lead to the products, and those were at most 0.5 eV lower.", "As a test of the program alone, VASP made r²SCAN+rVV10 single points on the same structures for 1099 steps of smaller fragments without spin. Its barriers differed from our DFT code's by a mean 0.004 eV (0.6% of their mean size), and by at most 0.03."], "outcome": "The top is a saddle that was converged on DFT's forces, with a negative curvature along its mode. DFT relaxations from its two sides gave the structures before and after it. Those could stop at 0.05 eV/Å, so either may be a shelf and no true minimum.", "top_above_the_reactants_eV": {"rev-vdW-DF2": 1.07, "r²SCAN+rVV10": 0.89, "optB88-vdW": 1.31, "RPBE": 1.29, "range": "0.42 eV, 37% of their mean size (0.42 eV without RPBE)"}, "top_above_the_free_molecule_eV": {"rev-vdW-DF2": -0.35, "r²SCAN+rVV10": -0.72, "optB88-vdW": -0.18, "RPBE": 0.44, "range": "1.16 eV, 275% of their mean size (0.54 eV without RPBE)", "signs": "differ, but only by RPBE's"}, "reaction_energy_eV": {"rev-vdW-DF2": 0.28, "r²SCAN+rVV10": 0.17, "optB88-vdW": 0.41, "RPBE": 0.44, "range": "0.27 eV, 83% of their mean size (0.24 eV without RPBE)", "signs": "agree"}, "rates": {"about": "By transition-state theory, at kT/h over the highest in free energy of the top and the two sides, with no tunnelling, diffusion or count of equivalent paths. Where two fragments meet, a constant is per site, and is to be multiplied by both coverages. The adsorbate's atoms vibrate harmonically on a rigid slab, with imaginary modes and those under 50 cm⁻¹ raised to that, which understates the entropy of what is loosely bound.", "°C": [200, 300, 400], "forward": {"rev-vdW-DF2_zero_point_change_to_the_top_eV": -0.14, "rev-vdW-DF2_prefactor_over_the_top_at_300_°C_per_s": "3.9e+12", "log10_rate_constant_per_s": {"rev-vdW-DF2": [2.6, 4.4, 5.7], "r²SCAN+rVV10": [4.6, 6.0, 7.0], "optB88-vdW": [0.1, 2.3, 3.9], "RPBE": [0.3, 2.5, 4.1], "range": [4.5, 3.7, 3.1], "range_without_RPBE": [4.5, 3.7, 3.1]}}, "backward": {"rev-vdW-DF2_zero_point_change_to_the_top_eV": -0.03, "rev-vdW-DF2_prefactor_over_the_top_at_300_°C_per_s": "5.4e+12", "log10_rate_constant_per_s": {"rev-vdW-DF2": [4.6, 6.1, 7.1], "r²SCAN+rVV10": [5.4, 6.7, 7.6], "optB88-vdW": [3.5, 5.1, 6.3], "RPBE": [4.0, 5.5, 6.6], "range": [1.9, 1.6, 1.3], "range_without_RPBE": [1.9, 1.6, 1.3]}}, "from_the_gas": {"about": "Of an ideal gas that is trapped at every collision, and then either leaves or takes this step, on 15 sites a nm².", "collisions_per_site_and_s_at_10_Pa": [15000.0, 14000.0, 13000.0], "log10_chance_per_collision": {"rev-vdW-DF2": [-0.3, -0.8, -1.2], "r²SCAN+rVV10": [0.0, 0.0, 0.0], "optB88-vdW": [-1.8, -2.2, -2.4], "RPBE": [-8.3, -7.6, -7.0], "range": [8.3, 7.6, 7.0], "range_without_RPBE": [1.8, 2.2, 2.4]}}}, "in_rev-vdW-DF2": {"apart": {"C2H4*": "C to 1 Si (×2)", "CH2CH*": "C to 1 Co and 1 Si; C to 1 Co", "H*": "H to 1 Co and 1 Si"}, "along_the_path": {"before": {"eV_against_the_top_on_the_structures_mesh": -0.38, "parting_C1–H2_Å": 1.15, "bonded": "C to 1 Co and 1 Si; H to 1 Co; C to 1 Si"}, "top": {"eV_against_the_top_on_the_structures_mesh": 0.0, "parting_C1–H2_Å": 1.46, "bonded": "C to 1 Co and 1 Si (×2); H to 1 Co"}, "after": {"eV_against_the_top_on_the_structures_mesh": -0.6, "parting_C1–H2_Å": 2.48, "bonded": "C to 1 Co and 1 Si (×2); H to 1 Co and 1 Si"}}, "at_the_top": {"bonds_to_the_slab_Å": {"C1–Si(s)": [1.93], "C1–Co(s)": [1.96], "H2–Co(s)": [1.56], "C4–Si(s)": [2.13], "C4–Co(s)": [2.16]}, "own_bonds_Å": {"C1–H3": 1.1, "C1–C4": 1.49, "C4–H5": 1.1, "C4–H6": 1.11}, "bader_charge_e": -1.08, "bader_charges_e": {"C1": -0.74, "H2": -0.05, "H3": 0.08, "C4": -0.46, "H5": 0.05, "H6": 0.05}, "work_function_eV": {"clean": 5.09, "with_it": 4.62}, "d_band_centre_of_the_bonded_atoms_when_clean_eV": -1.17, "largest_move_of_a_slab_atom_Å": 0.23, "wavenumbers_cm-1": "794i 194 253 361 413 583 680 763 970 974 1026 1080 1148 1367 1791 2825 2979 3003", "structure_Å": "C1 0.00 0.00 1.56; H2 1.34 0.58 1.47; H3 0.33 -0.37 2.54; C4 -0.94 1.15 1.52; H5 -0.92 1.79 2.42; H6 -1.97 0.80 1.30; Co(s) 0.73 1.15 0.15; Si(s) 0.05 -1.26 0.10; Si(s) -1.10 2.52 -0.10"}}, "notes": ["No barrier was sought between the gas and its adsorbed state."], "run_times": ["a search for a fragment's poses with the learned potential PET-MAD (96 atoms): 148 s on 16 vCPUs (Intel Xeon).", "a search for a step's saddles with the learned potential PET-MAD (96 atoms): 859 s on 16 vCPUs (AMD EPYC).", "rev-vdW-DF2 search for a saddle and its ends in our DFT code, with the learned potential PET-MAD choosing the steps, 2 runs (96 atoms): 480 to 1,282 s each on 16 vCPUs (AMD EPYC, Intel Xeon).", "rev-vdW-DF2 relaxation of a slab in our DFT code (90 atoms): 25 s on 16 vCPUs (AMD EPYC).", "rev-vdW-DF2 single point on a slab in our DFT code, with a search for lower electronic states, 3 runs (90 to 96 atoms): 28 to 267 s each on 16 vCPUs (AMD EPYC).", "r²SCAN+rVV10 single point on a slab in our DFT code, with a search for lower electronic states, 2 runs (90 to 96 atoms): 142 to 234 s each on 16 vCPUs (AMD EPYC, Intel Xeon).", "optB88-vdW single point on a slab in our DFT code, with a search for lower electronic states, 2 runs (90 to 96 atoms): 46 to 56 s each on 16 vCPUs (AMD EPYC, Intel Xeon).", "RPBE single point on a slab in our DFT code, with a search for lower electronic states, 2 runs (90 to 96 atoms): 32 to 50 s each on 16 vCPUs (AMD EPYC, Intel Xeon).", "searches for saddles and their ends with a learned potential, and not DFT (96 atoms): 22 s on one shared H100.", "rev-vdW-DF2 force constants of an adsorbate by finite differences in our DFT code (96 atoms): 798 s on 16 vCPUs (Intel Xeon)."]}